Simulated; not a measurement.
{"formula": "C14H10O4N2", "space_group": "P-1", "property": "relaxed structure and formation energy", "method": {"name": "r²SCAN+rVV10", "program": "dft", "known_error": "On molecular and organic crystals with hydrogen in our tests, none with a Hubbard U, it put 14 formation energies 0.1 eV per atom below their measured enthalpies, and made volumes 5% too small, on average. Its competing phases and elements may have used any of our builds. Put on one zero, their energies agreed within 0.13 meV per atom in nine of ten, but about one magnetic run in fifty ended in another state."}, "notes": ["The hull is built from a list of measured and predicted phases of these elements, in the same method. Most of those were relaxed by a learned potential and then loosely by DFT, which in a few left the potential's cell as it was.", "The formation energy leaves out zero-point energy, which matters with so much hydrogen.", "The cohesive energy is relative to free atoms, and not to free molecules.", "An organic compound can lie far above the hull and still keep, since its bonds change only over high barriers.", "A label such as C1 counts that element's sites, in the structure's order.", "The formation energy is relative to graphite, H₂ molecules, O₂ molecules and N₂ molecules.", "Our list of phases has no other structure of this formula, so none was compared."], "caution": "Some of these results are doubtful; see the notes after them.", "values": {"formation_energy_eV_per_atom": -0.237, "energy_above_hull_meV_per_atom": 247, "cohesive_energy_eV_per_atom": 5.31, "band_gap_eV": 1.76, "gap_is_direct": false, "least_direct_gap_eV": 1.83, "density_g_per_cm3": 1.62, "volume_Å3_per_atom": 9.21, "magnetic_order": "none", "dimensions_of_bonding": 0, "is_polar": false, "nearest_neighbours_Å": {"H–O": 1.02, "C–H": 1.08, "C–O": 1.24, "N–N": 1.26, "C–C": 1.38}, "neighbours": {"C1, C3, C4 and C6": "1 H at 1.08 Å and 2 C at 1.38 to 1.40 Å (C–C–C 120°)", "C2": "2 C at 1.40 Å and 1 N at 1.41 Å", "C5": "3 C (2 at 1.40 and 1 at 1.47 Å)", "C7": "2 O at 1.24 and 1.31 Å (123° apart) and 1 C at 1.47 Å", "H1, H2, H3 and H5": "1 C at 1.08 Å", "H4": "1 O at 1.02 Å, facing 1 O at 1.56 Å (O–H···O 175°)", "O1": "1 H at 1.02 Å and 1 C at 1.31 Å", "O2": "1 C at 1.24 Å", "N": "1 N at 1.26 Å and 1 C at 1.41 Å (N–N–C 115°)"}, "lowest_mixture_of_other_formulas": [{"formula": "(NH4)2CO3·H2O", "space_group": "Pnma", "share_of_atoms": 0.567, "formation_energy_eV_per_atom": -0.855, "structure_is_from": "OQMD"}, {"formula": "C", "share_of_atoms": 0.433}], "energy_above_that_mixture_meV_per_atom": 247}, "measured": ["Measured at an unlisted temperature: a = 3.772 Å, b = 6.322 Å, c = 12.692 Å, α = 79.32°, β = 88.20° and γ = 88.44° (Yu and Liu, Acta Crystallographica E, 2009; COD 2223289). The relaxed volume is 7.0% smaller. In the measured cell, the relaxed fractional coordinates put every atom but H within 0.07 Å of its measured place, and every H within 0.22 Å. A measured place of H is often rough, above all where it was found with X-rays, which hardly see H and put it too near the atom that it is bonded to.", "Measured: volume 9.91 Å³/atom (293 K, diffraction).", "Measured: volume 9.64 Å³/atom (180 K, diffraction)."], "structure": {"cell": {"a": 3.623, "b": 6.133, "c": 12.697, "alpha": 79, "beta": 88.36, "gamma": 86.21}, "sites": [["C", "2i", 0.0492, 0.4522, 0.2315], ["C", "2i", 0.0986, 0.5626, 0.1258], ["C", "2i", 0.1326, 0.5537, 0.3155], ["C", "2i", 0.238, 0.7751, 0.104], ["C", "2i", 0.2725, 0.7645, 0.2941], ["C", "2i", 0.3259, 0.8746, 0.1879], ["C", "2i", 0.3712, 0.8714, 0.3831], ["H", "2i", 0.061, 0.711, 0.7538], ["H", "2i", 0.0932, 0.4701, 0.3977], ["H", "2i", 0.2771, 0.8565, 0.0213], ["H", "2i", 0.3567, 0.8467, 0.5365], ["H", "2i", 0.4373, 0.0377, 0.1728], ["O", "2i", 0.2724, 0.7672, 0.479], ["O", "2i", 0.4643, 0.9548, 0.632], ["N", "2i", -0.0011, 0.5555, 0.9529]], "relaxed_in": "r²SCAN+rVV10", "before_relaxation": {"source": "a measured one from the Crystallography Open Database", "space_group": "P-1", "cell": {"a": 3.772, "b": 6.322, "c": 12.692, "alpha": 79.32, "beta": 88.2, "gamma": 88.44}, "sites": [["C", "2i", 0.041, 0.4609, 0.2308], ["C", "2i", 0.0913, 0.5659, 0.1265], ["C", "2i", 0.1284, 0.5608, 0.3149], ["C", "2i", 0.2312, 0.772, 0.104], ["C", "2i", 0.2692, 0.7646, 0.2932], ["C", "2i", 0.3203, 0.87, 0.1879], ["C", "2i", 0.3691, 0.8697, 0.383], ["H", "2i", 0.0514, 0.6767, 0.755], ["H", "2i", 0.0924, 0.491, 0.3855], ["H", "2i", 0.264, 0.8426, 0.0334], ["H", "2i", 0.3524, 0.8417, 0.5217], ["H", "2i", 0.4147, 0.007, 0.1738], ["O", "2i", 0.287, 0.7717, 0.4778], ["O", "2i", 0.4745, 0.9557, 0.6355], ["N", "2i", 0.0103, 0.5518, 0.9536]]}}, "notes_on_the_results": {"notes": ["DFT reaches this structure both by itself and after a learned potential has taken the relaxation's first steps. No distortion of lower symmetry was looked for, except any that an order of spins or orbitals brings, so the crystal may be unstable against one.", "Its volume ends 7% smaller than in the measured structure from which it began. The calculation leaves out thermal and zero-point expansion.", "The strongest bonds, judged by their lengths, form separate C₁₄H₁₀O₄N₂ groups, and the shortest contact between those is H–O at 1.56 Å. Between atoms other than H it is O–O at 2.57 Å.", "No moments survive from a start with parallel spins.", "The band gap is indirect, from the zone-boundary point k = (0.5, 0, 0) to the zone-boundary point k = (0.5, 0.5, 0.5). The least direct gap lies at the zone-boundary point k = (0.5, 0.5, 0.5). Here k is in the reciprocal axes of the conventional cell.", "In our tests on crystals of molecules, so narrow a gap in r²SCAN+rVV10 was typically 25 to 40% narrower than HSE06's, which may itself be too narrow."]}, "run_times": {"relaxation_and_ground_state": ["The learned potential PET-MAD, first guess at the structure, which DFT may not use (30 atoms): 15 s on 4 vCPUs (Intel Xeon).", "r²SCAN+rVV10 single point, 2 runs (30 atoms, 30 k-points, spin-polarised): 6 to 8 s each on 16 vCPUs (Intel Xeon).", "r²SCAN+rVV10 relaxation, 5 runs (30 atoms): from 8 s (24 k-points, 10 steps) to 20 s (30 k-points, 14 steps) on 16 vCPUs, summing to 67 s.", "r²SCAN+rVV10 single point with band energies, 2 runs (30 atoms, 40 k-points): 6 s (bands at 144 k-points) and 13 s (bands at 60 k-points) on 16 vCPUs.", "Together these used 28 vCPU-minutes."]}}